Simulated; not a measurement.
{"formula": "BaCu2SnS4", "space_group": "P3_121", "property": "self-trapping of a carrier as a small polaron", "of": {"carrier": "hole"}, "method": {"name": "r²SCAN supercell at one k-point, searched from several distortions in PBEsol, with the carrier's self-interaction avoided by taking its energy from an orbital of the distorted, neutral cell and its forces from a run with a twentieth of it", "program": "VASP 6.6.1, with our DFT code for the permittivities", "known_error": "In 34 cases in oxides and halides, of which only three were free holes, it agreed with measurement on whether a carrier traps itself."}, "notes": ["A starting distortion around a single atom was calculated for Cu and S, and for no other element.", "Only a few of the crystal's bonds and sites were distorted, so a trap elsewhere isn't ruled out.", "The values leave out spin–orbit coupling.", "The remaining notes are on the crystal's structure and ground state.", "r²SCAN puts Cu's and Ag's filled d levels too high, so such a compound's gap is typically 0.6 to 1.1 eV too narrow, and can close."], "values": {"trapping_energy_eV": 0.0}, "structure": {"cell": {"a": 6.389, "c": 15.718}, "sites": [["Ba", "3a", 0.4261, 0, "1/3"], ["Cu", "6c", 0.0635, 0.4321, 0.4214], ["Sn", "3b", 0.2945, 0, "5/6"], ["S", "6c", 0.0601, 0.5582, 0.0469], ["S", "6c", 0.1124, 0.7653, 0.502]], "relaxed_in": "r²SCAN", "starting_structure": "a calculated one from the Materials Project"}, "ground_state": {"method": "r²SCAN", "program": "our DFT code", "energy_above_hull_meV_per_atom": 0, "magnetic_order": "none"}, "notes_on_the_results": {"notes": ["The supercell has 72 atoms, and its images lie 11.1 Å apart. In that cell, at one mean-value k-point, away from Γ, VASP relaxed six starting distortions with PBEsol, in which none bound the hole, and then the likeliest of them with r²SCAN. In r²SCAN, at that k-point, the undistorted cell's highest filled orbital is 66% on Cu and 31% on S, counting only what lies within spheres about the atoms.", "No self-trapped hole was found. From the likeliest starting structure it spread too far to count as localised in both functionals, even when the forces that it exerts on the atoms were artificially increased. So the trapping energy is given as 0. A large polaron, wider than the cell, isn't ruled out."]}, "run_times": {"this_property": ["Our DFT code, r²SCAN DFPT Γ-point phonons, permittivity and Born charges with their ground state (24 atoms, 72 k-points, further k-points of its own for the field's response): 6.9 min on 16 vCPUs (Intel Xeon 6975P-C).", "pydefect, finite-size charge corrections: 3 s on 4 vCPUs (AMD EPYC)."]}}